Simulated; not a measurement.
{"formula": "CeHCl5", "space_group": "C2/c", "property": "refractive index and optical absorption", "method": {"name": "r²SCAN+rVV10 by independent particles, moved to HSE06's gap, without excitons, local fields, phonons or spin–orbit coupling", "program": "dft", "known_error": "In our tests on 54 crystals with direct gaps over 1.2 eV, it missed the refractive index measured below the gap by 3% on average, while Abbe numbers were about a quarter too high, and absorption near the edge was often only half the measured."}, "notes": ["Local fields would lower the index and the absorption most for light polarised perpendicular to its layers. In our tests on four layered semiconductors, that index less the one within the layers was 0.2 to 0.6 too high, so a large birefringence may be half the real one, and a small one many times too small or of the wrong sign. r²SCAN+rVV10 misplaces the f levels of Ce, so the transitions from or to them are unreliable.", "The onsets share the error of HSE06's gap. In our three tests on gaps that end in an empty f level, HSE06 without spin–orbit coupling lay 0 to 1.1 eV above the measured optical gap.", "The remaining notes are on the crystal's structure and ground state.", "The gap of a halide in r²SCAN+rVV10 is typically 25 to 35% too narrow, by our tests."], "caution": "Some of these results are doubtful; see the notes after them.", "structure": {"cell": {"a": 6.794, "b": 12.458, "c": 9.074, "beta": 107.04}, "sites": [["Ce", "4c", 0.25, 0.25, 0], ["H", "4e", 0, 0.1451, 0.25], ["Cl", "4e", 0, 0.6481, 0.25], ["Cl", "8f", 0.0578, 0.1409, 0.4289], ["Cl", "8f", 0.208, 0.401, 0.1699]], "relaxed_in": "r²SCAN+rVV10", "starting_structure": "a calculated one from the Alexandria database"}, "values": {"refractive_index_at_long_wavelengths": 1.9, "electronic_permittivity": 3.62, "refractive_index_at_589_nm": 2.0, "refractive_index_at_589_nm_by_polarisation": {"nearly perpendicular to the bc plane": 1.86, "along b": 2.01, "at 3° from c": 2.13}, "birefringence_at_long_wavelengths": 0.23, "birefringence_at_589_nm": 0.271, "abbe_number": 10, "onset_of_direct_absorption_at_1_per_μm_eV": 3.03, "onset_above_band_gap_eV": 0.11, "onset_of_direct_absorption_at_10_per_μm_eV": 3.27, "direct_absorption_at_589_nm_per_μm": 0, "efficiency_of_an_ideal_solar_cell_0.5_μm_thick_by_direct_absorption_percent": 4.3}, "ground_state": {"method": "r²SCAN+rVV10", "program": "dft", "energy_above_hull_meV_per_atom": 85, "magnetic_order": "none"}, "notes_on_the_results": {"notes": ["Every transition is moved up by 1.25 eV, which makes the least direct gap 2.91 eV, as in HSE06. That is also its band gap.", "The transition across r²SCAN+rVV10's least direct gap, at Γ, is forbidden or nearly so: its Kane energy 2|p|²/m is under 0.01 eV. No transition at that point up to 3.0 eV higher has a mean Kane energy of 1 eV.", "The polarisations' onsets lie close together: their spread, from where one reaches 1 per μm to where all do, is 0.01 eV.", "Up to 10 eV, the mean ε₂, smoothed by 0.1 eV, has peaks of 3.0 at 3.6 eV, 2.6 at 5.3 eV and 3.9 at 7.5 eV.", "Sunlight (AM1.5G) offers 2.4 mA/cm² above the band gap of 2.91 eV, of which a film 500 nm thick on a mirror, with no reflection at its front, absorbs 1.8. With only the radiative loss of a perfect absorber with that gap, a film's efficiency would be 4.3%.", "Spin–orbit coupling, which is left out, narrows the least direct gap by 0.11 eV, and may move the onsets by as much."]}, "run_times": {"this_property": ["HSE06 single point with band energies (14 atoms, 30 k-points, bands at 4 k-points): 4.8 min on 16 vCPUs (AMD EPYC).", "r²SCAN+rVV10 single point with independent-particle optics (14 atoms, 45 k-points, 139 bands, k·p interpolation between the k-points): 69 s on 4 vCPUs (Intel Xeon).", "r²SCAN+rVV10 single point with independent-particle optics (14 atoms, 45 k-points, 1 k-point for the optics, 50 empty bands): 83 s on 4 vCPUs (Intel Xeon).", "Together these used 88 vCPU-minutes."]}}